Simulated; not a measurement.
{"material": "amorphous P₁₀Se₆₀Te₃₀", "nominal_atomic_percent": {"P": 10.0, "Se": 60.0, "Te": 30.0}, "how_its_cells_were_made": "A learned potential (a NEP) cooled 6 melts of about 100 atoms (starting temperature 1200 K) at 0.7 K/ps, under 0.3 GPa, and another, PET-MAD, annealed them. VASP, in r²SCAN+rVV10 without spin, then relaxed each glass's atoms and volume at 0 K. The melts were cooled under a load, which was chosen to bring six trial glasses near their measured densities. So fast a quench leaves more disorder than a real glass has, and the composition may really crystallise or unmix.", "cells": 6, "density": {"method": "The volume that VASP's r²SCAN+rVV10 gave after the learned potential's quench.", "known_error": "It was about 4% under the measured density in 32 chalcogenide glasses and films.", "g_per_cm3": 4.65}, "thermal_conductivity": {"method": "Calculated by the harmonic theory of Allen and Feldman, in r²SCAN+rVV10 without spin, by our plane-wave PAW DFT code. That relaxed each cell's atoms again at its volume, to 0.003 eV/Å, and found its force constants by perturbation theory, at 300 eV and Γ. They were interpolated to 4×4×4 wavevectors, with the long-ranged forces of the Born charges. Those forces are left out in cells 1, 3 and 4, where the filled and empty levels at that k-point, which may be a defect's, lie within 0.5 eV, and the levels there are smeared by 0.05 eV. A mode's diffusivity sums its couplings to the others by the heat flux, and we gave that sum's delta function a Gaussian's standard deviation of 0.32 to 0.34 meV, which is four spacings of the lower half of the modes. The modes have Bose–Einstein statistics, and the structure is frozen at every temperature. Anharmonicity, the long free paths of sound waves, any electrons' heat and a film's interfaces are left out.", "known_error": "It usually reads low, and it failed its check on changes. For about 35 chalcogenide glasses and films at room temperature, it gave a median of about 0.75 of the measured value, and 0.6 to 1.15 for eight in ten. Most bulk selenides read about 0.7, as did Ge₂Sb₂Te₅, the best-measured film, while one laboratory's films and two Te-rich glasses mostly read high. It followed the changes among bulk Ge–Ga–Se glasses, but among like tellurides it did worse than assuming none. Other temperatures are unchecked, and many such glasses soften or crystallise below 600 K.", "numerical_tests": "In tests on about ten chalcogenide cells, another k-point moved the value at 300 K by up to 4%, and the recommended 500 eV by about 1% at most. Leaving out the Born charges' forces lowered it by 2 to 6%. VASP's force constants, with our own sum, gave 7% more in one cell. Twice the atoms moved GeSe₂'s by −1 ± 3%.", "cautions": ["Some of these results are doubtful; see the notes after them."], "at_300_k_w_per_m_k": 0.132, "its_standard_error_over_the_cells": 0.003, "by_cell_at_300_k_w_per_m_k": {"1": 0.132, "2": 0.14, "3": 0.136, "4": 0.132, "5": 0.118, "6": 0.134}, "thermal_diffusivity_at_300_k_mm2_per_s": 0.106, "by_temperature_w_per_m_k": {"100 K": 0.124, "150 K": 0.129, "200 K": 0.131, "250 K": 0.132, "300 K": 0.132, "400 K": 0.133, "500 K": 0.133, "600 K": 0.133}, "notes_on_the_results": {"cautions": ["In cell 1, some interpolated modes away from Γ are imaginary, and are left out.", "Cell 2: It had an imaginary mode of 3.8 cm⁻¹ at Γ, and was pushed along that and relaxed again."]}}, "minimum_thermal_conductivity": {"method": "Cahill and Pohl's formula, for comparison, with the speeds of sound from Voigt's averages of VASP's r²SCAN+rVV10 elastic constants. For those a learned potential proposed how the ions follow a strain.", "known_error": "It reads high. For about 35 chalcogenides, the value at 300 K was a median 1.3 times the measured one, and 1.1 to 2.1 for eight in ten. Such cells' Young's moduli average about 14% under the measured ones, so the speeds are probably a little low.", "longitudinal_and_transverse_speeds_km_per_s": [2.19, 1.16], "at_300_k_w_per_m_k": 0.25, "at_high_temperature_w_per_m_k": 0.25}, "thermodynamics": {"method": "Our harmonic sums over the same r²SCAN+rVV10 modes of our DFT code, at constant volume.", "known_error": "They weren't checked against measurements. They leave out anharmonicity, expansion, the glass transition and the configurational entropy.", "heat_capacity_j_per_g_k": {"100 K": 0.207, "150 K": 0.238, "200 K": 0.253, "250 K": 0.262, "300 K": 0.267, "400 K": 0.273, "500 K": 0.276, "600 K": 0.277}, "vibrational_entropy_at_300_k_j_per_k_and_mole_of_atoms": 44.8, "zero_point_energy_mev_per_atom": 24.6}, "vibrations": {"method": "Our sums over the same harmonic r²SCAN+rVV10 modes and Allen–Feldman diffusivities of our DFT code, with the cells pooled. A participation ratio is 1 where all atoms share a mode's energy equally.", "known_error": "They weren't checked against measurements. In four cells of various glasses, VASP's wavenumbers agreed within about 5 cm⁻¹ (root mean square). So small a cell describes the lowest band poorly, and overstates a localised mode's participation ratio.", "columns": ["per cent of the modes", "their mean diffusivity in mm²/s", "per cent of the conductivity at 300 K", "their mean participation ratio at Γ", "per cent of the infrared intensity at Γ, by the Born charges of cells 2, 5 and 6"], "by_wavenumber_per_cm": {"0 to 50": [21.6, 0.263, 56.1, 0.45, 5.5], "50 to 100": [28.7, 0.122, 34.5, 0.4, 15.1], "100 to 150": [16.3, 0.042, 6.6, 0.2, 16.3], "150 to 200": [10.6, 0.015, 1.5, 0.08, 13.0], "200 to 250": [11.1, 0.01, 1.0, 0.07, 7.2], "250 to 300": [2.5, 0.002, 0.0, 0.03, 0.9], "300 to 350": [3.4, 0.002, 0.1, 0.02, 9.6], "350 to 400": [3.4, 0.005, 0.1, 0.03, 14.7], "400 to 450": [1.4, 0.003, 0.0, 0.02, 5.7], "450 to 500": [1.1, 0.005, 0.0, 0.02, 11.9], "500 to 550": [0.1, 0.0, 0.0, 0.01, 0.0]}}, "dielectric_response": {"method": "Perturbation theory in r²SCAN+rVV10 by our DFT code, on one shifted k-point, with the ions' part from the harmonic modes at Γ. One soft mode can dominate that part in a cell, so these are medians over cells 2, 5 and 6.", "known_error": "These weren't checked against measurements, and defect levels in a quenched cell's gap can inflate them. In 99 chalcogenide cells the electronic constant was a median 6% above that of a method in VASP, and the static one 9%. In cells 2, 5 and 6, the program warned that the k-points may be too few for this response.", "electronic_dielectric_constant": 11.4, "static_dielectric_constant": 26.0, "mean_born_charges_e": {"P": 1.83, "Se": -0.76, "Te": 0.9}}, "run_times": ["r²SCAN+rVV10 relaxation, perturbation theory and Allen–Feldman sums in our DFT code, 3 runs (100 atoms): 849 to 1,186 s each on 16 vCPUs (AMD EPYC).", "r²SCAN+rVV10 relaxation, perturbation theory with a field and Allen–Feldman sums in our DFT code, 3 runs (100 atoms): 1,316 to 2,787 s each on 16 vCPUs (AMD EPYC)."]}